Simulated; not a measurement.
{"formula": "Ti6MnSn2", "space_group": "P-62m", "property": "relaxed structure and formation energy", "method": {"name": "r²SCAN", "program": "dft", "known_error": "On magnetic metals in our tests, it missed measured formation enthalpies by 0.08 eV per atom and volumes by 2% on average. Its competing phases and elements may have used any of our builds. Put on one zero, their energies agreed within 0.13 meV per atom in nine of ten, but about one magnetic run in fifty ended in another state."}, "notes": ["A learned potential took the relaxation's first steps, and DFT finished it. No distortion of lower symmetry was looked for, except any that an order of spins or orbitals brings, so the crystal may be unstable against one.", "The values with spin–orbit coupling rest on a further run, with no atom moved and the spins started along c. All the others leave it out.", "The hull is built from a list of measured and predicted phases of these elements, in the same method. Most of those were relaxed by a learned potential and then loosely by DFT, which in a few left the potential's cell as it was.", "In our tests the cohesive energies of 22 transition metals missed by 0.4 eV per atom on average, and a compound carries its elements' errors in proportion.", "The states at the Fermi level are averaged over about 0.1 eV.", "A label such as Ti1 counts that element's sites, in the structure's order.", "Our list of phases has no other structure of this formula, so none was compared.", "r²SCAN puts grey tin, the reference for Sn, about 0.1 eV per atom too far below white tin, the metal (against the real difference in Mehl et al., arXiv:2010.07168). So a metal's formation energy can be about 0.1 eV too high for each Sn atom, as our fit to measured intermetallics also finds, with a wide scatter. That changes its energy above the hull only where elemental Sn is a competing phase.", "r²SCAN can give a metal moments that are too large, or that the real one lacks, and can choose the wrong order."], "caution": "Some of these results are doubtful; see the notes after them.", "values": {"formation_energy_eV_per_atom": -0.259, "energy_above_hull_meV_per_atom": 51, "cohesive_energy_eV_per_atom": 4.47, "band_gap_eV": 0.0, "states_at_fermi_level_per_eV_per_atom": 0.64, "unenhanced_sommerfeld_coefficient_mJ_per_K2_per_mol_of_atoms": 1.5, "density_g_per_cm3": 6.06, "volume_Å3_per_atom": 17.65, "magnetic_order": "antiferromagnetic", "kind_of_order_is_decided_in_this_method": true, "net_moment_μB_per_formula_unit": 0.0, "formation_energy_with_spin_orbit_eV_per_atom": -0.26, "band_gap_with_spin_orbit_eV": 0.0, "states_at_fermi_level_with_spin_orbit_per_eV_per_atom": 0.64, "dimensions_of_bonding": 3, "is_polar": false, "nearest_neighbours_Å": {"Ti–Mn": 2.44, "Ti–Sn": 2.88}, "neighbours": {"Ti1": "1 Mn at 2.81 Å, 4 Sn at 2.88 Å and 8 Ti (4 at 2.94, 2 at 3.18 and 2 at 3.33 Å)", "Ti2": "2 Mn at 2.44 Å (81° apart), 2 Sn at 2.93 Å and 10 Ti at 2.94 to 3.33 Å", "Mn": "9 Ti (6 at 2.44 and 3 at 2.81 Å)", "Sn": "9 Ti (6 at 2.88 and 3 at 2.93 Å) and 2 Sn at 3.18 Å"}, "shortest_distances_of_other_pairs_Å": {"Mn–Mn": 3.18}, "lowest_mixture_of_other_formulas": [{"formula": "Ti3Sn", "space_group": "Pm-3n", "share_of_atoms": 0.667, "formation_energy_eV_per_atom": -0.344, "structure_is_by_analogy": true}, {"formula": "TiMn2", "space_group": "Cmcm", "share_of_atoms": 0.167, "formation_energy_eV_per_atom": -0.107, "structure_is_from": "the Materials Project"}, {"formula": "Ti2Sn", "space_group": "P6_3/mmc", "share_of_atoms": 0.167, "formation_energy_eV_per_atom": -0.382, "structure_is_from": "the Materials Project"}], "energy_above_that_mixture_meV_per_atom": 51}, "structure": {"cell": {"a": 7.591, "c": 3.183}, "sites": [["Ti", "3f", 0.3704, 0, 0], ["Ti", "3g", 0.756, 0, 0.5], ["Mn", "1a", 0, 0, 0], ["Sn", "2d", "1/3", "2/3", 0.5]], "relaxed_in": "r²SCAN", "before_relaxation": {"source": "a calculated one from the Open Quantum Materials Database", "space_group": "P-62m", "cell": {"a": 7.584, "c": 3.174}, "sites": [["Ti", "3f", 0.3656, 0, 0], ["Ti", "3g", 0.7583, 0, 0.5], ["Mn", "1a", 0, 0, 0], ["Sn", "2d", "1/3", "2/3", 0.5]]}}, "notes_on_the_results": {"notes": ["The formation energy is relative to ω-Ti (lower in r²SCAN than its usual form), antiferromagnetic δ-Mn (lower in r²SCAN than its usual form) and grey Sn.", "The relaxed crystal is itself among the listed phases, one from OQMD.", "In its magnetic order, a distortion strains the crystal by up to 0.5% and shifts atoms by up to 0.08 Å, which is averaged out in the structure that is given."]}, "run_times": {"relaxation_and_ground_state": ["The learned potential PET-OMat, first guess at the structure, which DFT may not use (9 atoms): 9 s on 4 vCPUs (AMD EPYC).", "r²SCAN single point, 9 runs (9 atoms): from 16 s (324 k-points, light settings) to 62 s (735 k-points, spin-polarised) on 4 vCPUs (AMD EPYC), summing to 6.1 min.", "r²SCAN single point, 11 runs (spin-polarised): from 17 s (18 atoms, 162 k-points, light settings) to 3.2 min (36 atoms, 144 k-points, light settings) on 16 vCPUs (AMD EPYC), summing to 8.9 min.", "r²SCAN relaxation, 6 runs (spin-polarised): from 19 s (9 atoms, 275 k-points, 9 steps) to 78 s (18 atoms, 135 k-points, 7 steps) on 16 vCPUs (AMD EPYC), summing to 4.6 min.", "r²SCAN single point, 2 runs (9 atoms, spin-polarised, light settings): 72 s (300 k-points) and 1.9 min (432 k-points) on 4 vCPUs (AMD EPYC).", "r²SCAN single point with band energies (18 atoms, 300 k-points, bands at 132 k-points, spin-polarised): 1.7 min on 16 vCPUs (AMD EPYC).", "r²SCAN single point with density of states (18 atoms, 75 k-points, 600-point k-mesh for the density of states, spin-polarised): 79 s on 16 vCPUs (AMD EPYC).", "r²SCAN+SOC single point with density of states (18 atoms, 75 k-points, 600-point k-mesh for the density of states): 1.9 min on 16 vCPUs (AMD EPYC).", "Together these used 5.5 vCPU-hours."]}}